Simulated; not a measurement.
{"formula": "Mg2AlTaN4", "space_group": "Pmn2_1", "property": "phonon spectrum", "method": {"name": "harmonic phonons by finite displacements in r²SCAN", "program": "The DFT code for the forces and phonopy 4.13 for the interpolation, with our own scripts for the force constants and sums", "known_error": "In our tests of r²SCAN on insulators without moments, the highest optical frequency at Γ, without any longitudinal shift, was typically 1.3% from the measured one (91 crystals) and the entropy at 298 K 1.2% (62), with nine in ten within about 6 and 4%, but one soft polar mode was 30% too low."}, "notes": ["The force constants are from frozen waves at 8 distinct wavevectors, on a superlattice that is at least 10 Å across.", "The LO–TO splitting is from Born charges and ε∞ found by perturbation theory with r²SCAN.", "The optical frequencies at Γ are without the shift of the longitudinal modes.", "The sums over the modes are given whether or not the crystal survives to each temperature, and leave out anharmonicity and thermal expansion.", "An instability between the calculated wavevectors could be missed, as could a weak one to a uniform strain.", "The Debye temperature is that of a Debye spectrum with the same mean frequency, and can lie far from the usual one, which rests on the sound waves.", "The dispersion's lines are in the reciprocal axes of the conventional cell, and run from Γ up to the wave that doubles the primitive cell. A point with * is interpolated, which is least sure for the lowest branches, and can make a real mode imaginary. At ζ = 0 the longitudinal modes have their shift for that direction.", "Wavevectors q are in the reciprocal axes of the conventional cell.", "The values leave out spin–orbit coupling.", "The remaining notes are on the crystal's structure and ground state.", "The gap in r²SCAN is typically 20 to 30% too narrow, by our tests."], "structure": {"cell": {"a": 6.572, "b": 5.822, "c": 5.156}, "sites": [["Mg", "4b", 0.2498, 0.1669, 0], ["Al", "2a", 0, 0.3327, 0.4915], ["Ta", "2a", 0, 0.6586, 0.9934], ["N", "2a", 0, 0.3492, 0.1252], ["N", "2a", 0, 0.6388, 0.6194], ["N", "4b", 0.2466, 0.1827, 0.589]], "relaxed_in": "r²SCAN", "starting_structure": "a calculated one from the Alexandria database"}, "values": {"has_imaginary_modes": false, "highest_frequency_cm-1": 876, "optical_frequencies_at_gamma_cm-1": [123, 137, 148, 212, 240, 245, 246, 266, 267, 275, 288, 310, 311, 339, 342, 359, 387, 388, 390, 406, 416, 458, 460, 469, 500, 504, 515, 563, 570, 571, 573, 574, 600, 601, 613, 622, 631, 647, 663, 691, 709, 709, 772, 836, 848], "highest_longitudinal_frequency_at_gamma_cm-1": 876, "frequencies_at_zone_boundary_cm-1": {"q = (0, 1/2, 0)": [71, 93, 108, 126, 129, 143, 186, 214, 237, 240, 251, 274, 291, 302, 304, 309, 323, 336, 364, 370, 379, 391, 400, 409, 457, 479, 492, 502, 504, 512, 557, 558, 567, 577, 588, 603, 608, 618, 643, 652, 654, 655, 705, 713, 728, 798, 855, 874], "q = (1/2, 0, 0)": [92, 92, 99, 99, 151, 151, 233, 233, 246, 246, 272, 272, 290, 290, 301, 301, 328, 328, 368, 368, 383, 383, 403, 403, 462, 462, 479, 479, 537, 537, 565, 565, 572, 572, 579, 579, 620, 620, 627, 627, 674, 674, 708, 708, 803, 803, 851, 851], "q = (0, 0, 1/2)": [107, 107, 109, 109, 122, 122, 184, 184, 213, 213, 233, 233, 266, 266, 286, 286, 308, 308, 390, 390, 409, 409, 430, 430, 465, 465, 505, 505, 511, 511, 572, 572, 590, 590, 590, 590, 601, 601, 643, 643, 650, 650, 712, 712, 782, 782, 864, 864], "q = (1/2, 0, 1/2)": [111, 111, 130, 130, 144, 144, 196, 196, 206, 206, 230, 230, 265, 265, 307, 307, 324, 324, 352, 352, 408, 408, 417, 417, 469, 469, 481, 481, 536, 536, 569, 569, 578, 578, 596, 596, 609, 609, 636, 636, 673, 673, 710, 710, 786, 786, 868, 868], "q = (1/2, 1/2, 1/2)": [114, 114, 138, 138, 153, 153, 200, 200, 225, 225, 240, 240, 259, 259, 270, 270, 349, 349, 356, 356, 368, 368, 429, 429, 474, 474, 481, 481, 530, 530, 552, 552, 577, 577, 599, 599, 615, 615, 629, 629, 688, 688, 714, 714, 776, 776, 872, 872], "q = (0, 1/2, 1/2)": [115, 115, 120, 120, 147, 147, 199, 199, 224, 224, 225, 225, 248, 248, 255, 255, 322, 322, 363, 363, 423, 423, 428, 428, 474, 474, 497, 497, 512, 512, 555, 555, 590, 590, 599, 599, 616, 616, 624, 624, 647, 647, 732, 732, 775, 775, 868, 868], "q = (1/2, 1/2, 0)": [120, 120, 122, 122, 145, 145, 216, 216, 236, 236, 288, 288, 301, 301, 308, 308, 327, 327, 334, 334, 375, 375, 394, 394, 463, 463, 496, 496, 525, 525, 550, 550, 573, 573, 603, 603, 610, 610, 636, 636, 675, 675, 718, 718, 767, 767, 867, 867]}, "dispersion_cm-1": {"(ζ, 0, 0)": {"ζ = 0": [0, 0, 0, 123, 137, 148, 212, 242, 245, 247, 266, 267, 275, 288, 310, 311, 339, 342, 359, 388, 389, 390, 406, 416, 458, 460, 469, 500, 504, 533, 566, 571, 571, 573, 574, 600, 601, 613, 622, 631, 663, 691, 709, 709, 772, 836, 843, 848], "ζ = 1/4*": [44, 51, 89, 128, 134, 147, 227, 233, 244, 256, 263, 264, 279, 297, 304, 308, 332, 332, 369, 380, 384, 384, 404, 411, 459, 463, 471, 489, 520, 538, 564, 570, 571, 574, 575, 588, 614, 617, 624, 629, 663, 687, 708, 708, 783, 822, 849, 850], "ζ = 1/2": [92, 92, 99, 99, 151, 151, 233, 233, 246, 246, 272, 272, 290, 290, 301, 301, 328, 328, 368, 368, 383, 383, 403, 403, 462, 462, 479, 479, 537, 537, 565, 565, 572, 572, 579, 579, 620, 620, 627, 627, 674, 674, 708, 708, 803, 803, 851, 851]}, "(0, ζ, 0)": {"ζ = 0": [0, 0, 0, 123, 137, 148, 212, 240, 245, 247, 266, 268, 275, 290, 310, 311, 339, 342, 359, 387, 388, 390, 406, 423, 458, 459, 469, 504, 507, 515, 563, 570, 571, 573, 574, 601, 613, 622, 628, 647, 663, 673, 691, 709, 720, 828, 836, 876], "ζ = 1/4*": [46, 56, 96, 118, 136, 143, 207, 225, 232, 248, 257, 259, 283, 298, 307, 313, 341, 346, 349, 384, 389, 393, 395, 414, 454, 475, 478, 504, 504, 515, 560, 562, 569, 576, 581, 602, 613, 620, 631, 649, 660, 664, 701, 716, 718, 810, 849, 875], "ζ = 1/2": [71, 93, 108, 126, 129, 143, 186, 214, 237, 240, 251, 274, 291, 302, 304, 309, 323, 336, 364, 370, 379, 391, 400, 409, 457, 479, 492, 502, 504, 512, 557, 558, 567, 577, 588, 603, 608, 618, 643, 652, 654, 655, 705, 713, 728, 798, 855, 874]}, "(0, 0, ζ)": {"ζ = 0": [0, 0, 0, 123, 137, 148, 212, 240, 245, 247, 267, 269, 275, 288, 310, 311, 339, 346, 359, 387, 388, 391, 414, 416, 458, 459, 500, 504, 511, 515, 563, 570, 571, 573, 600, 601, 602, 613, 631, 636, 647, 663, 691, 709, 772, 835, 847, 848], "ζ = 1/4*": [62, 63, 93, 123, 127, 137, 197, 217, 226, 236, 237, 248, 257, 287, 294, 305, 329, 338, 356, 399, 400, 402, 420, 427, 459, 463, 499, 506, 510, 515, 567, 574, 576, 578, 596, 598, 599, 608, 635, 644, 647, 659, 697, 714, 772, 809, 854, 863], "ζ = 1/2": [107, 107, 109, 109, 122, 122, 184, 184, 213, 213, 233, 233, 266, 266, 286, 286, 308, 308, 390, 390, 409, 409, 430, 430, 465, 465, 505, 505, 511, 511, 572, 572, 590, 590, 590, 590, 601, 601, 643, 643, 650, 650, 712, 712, 782, 782, 864, 864]}}, "density_of_states": {"bin_width_cm-1": 50, "percent_of_modes": [0, 2, 10, 1, 10, 9, 6, 7, 5, 8, 5, 11, 10, 4, 4, 3, 1, 4]}, "mean_frequency_cm-1": 441, "mean_frequency_by_element_cm-1": {"Mg": 329, "Al": 408, "Ta": 188, "N": 569}, "debye_temperature_of_the_mean_frequency_K": 847, "widest_gap_cm-1": 22, "branch_groups": [{"branches": 6, "range_cm-1": [0, 158], "kinetic_energy_percent": {"Ta": 76, "N": 12}}, {"branches": 18, "range_cm-1": [179, 431], "kinetic_energy_percent": {"Mg": 55, "Al": 21, "N": 19}}, {"branches": 6, "range_cm-1": [453, 540], "kinetic_energy_percent": {"N": 76, "Mg": 18}}, {"branches": 18, "range_cm-1": [550, 876], "kinetic_energy_percent": {"N": 85}}], "zero_point_energy_meV_per_atom": 82.1, "vibrational_free_energy_meV_per_atom": {"50 K": 82, "100 K": 81, "200 K": 75, "298 K": 63, "600 K": -6, "1000 K": -151}, "vibrational_entropy_J_per_K_mol_atoms": {"50 K": 0.6, "100 K": 2.8, "200 K": 8.7, "298 K": 14.6, "600 K": 28.7, "1000 K": 40.6}, "isochoric_heat_capacity_J_per_K_mol_atoms": {"50 K": 1.6, "100 K": 5.2, "200 K": 12.4, "298 K": 17.1, "600 K": 22.4, "1000 K": 24.0}, "isochoric_specific_heat_at_298_K_J_per_g_K": 0.436, "mean_on_site_force_constant_N_per_m": {"Mg": 174, "Al": 304, "Ta": 650, "N": 293}, "rms_displacement_along_one_axis_at_298_K_Å": {"Mg": 0.073, "Al": 0.064, "Ta": 0.056, "N": 0.07}, "rms_displacement_along_one_axis_at_0_K_Å": {"Mg": 0.049, "Al": 0.043, "Ta": 0.027, "N": 0.051}, "rms_displacement_by_axis_at_298_K_Å": {"Mg": {"a": 0.07, "b": 0.068, "c": 0.08}, "Al": {"a": 0.061, "b": 0.063, "c": 0.067}, "Ta": {"a": 0.052, "b": 0.053, "c": 0.061}, "N": {"a": 0.067, "b": 0.067, "c": 0.074}}}, "ground_state": {"method": "r²SCAN", "program": "dft", "energy_above_hull_meV_per_atom": 54, "magnetic_order": "none"}, "notes_on_the_results": {"notes": ["The zone's boundary is listed only where a wave doubles the cell. The softest mode there has 65% of its kinetic energy on Ta, 16% on N and 10% on Mg, and moves the atoms mostly along a."]}, "run_times": {"this_property": ["r²SCAN single point, 29 runs (16 atoms, 64 k-points): 16 to 23 s each on 4 vCPUs (AMD EPYC), summing to 9.2 min.", "r²SCAN single point, 90 runs (32 atoms, 32 k-points): 7 to 18 s each on 16 vCPUs (AMD EPYC), summing to 19 min.", "r²SCAN DFPT permittivity and Born charges with their ground state (16 atoms, 48 k-points, further k-points of its own for the field's response): 14 s on 16 vCPUs (AMD EPYC).", "phonopy, phonon spectrum and thermal properties from given force constants (16 atoms): 4 s on 4 vCPUs (AMD EPYC).", "phonopy, phonon density of states from given force constants (16 atoms): 3 s on 4 vCPUs (AMD EPYC).", "phonopy, phonon dispersion from given force constants (16 atoms): 2 s on 4 vCPUs (AMD EPYC).", "Together these used 5.8 vCPU-hours."]}}